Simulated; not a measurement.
{"formula": "ZrPdCuZn", "space_group": "F-43m", "property": "relaxed structure and formation energy", "method": {"name": "r²SCAN", "program": "dft", "known_error": "On alloys and other crystals with few anions or none in our tests, it missed measured formation enthalpies by 0.05 eV per atom and volumes by 1.5% on average. Its competing phases and elements may have used any of our builds. Put on one zero, their energies agreed within 0.13 meV per atom in nine of ten, but about one magnetic run in fifty ended in another state."}, "notes": ["A learned potential took the relaxation's first steps, and DFT finished it. No distortion of lower symmetry was looked for, except any that an order of spins or orbitals brings, so the crystal may be unstable against one.", "The hull is built from a list of measured and predicted phases of these elements, in the same method. Most of those were relaxed by a learned potential and then loosely by DFT, which in a few left the potential's cell as it was.", "In our tests the cohesive energies of 22 transition metals missed by 0.4 eV per atom on average, and a compound carries its elements' errors in proportion.", "The states at the Fermi level are averaged over about 0.1 eV.", "Our list of phases has no other structure of this formula, so none was compared."], "values": {"formation_energy_eV_per_atom": -0.421, "energy_above_hull_meV_per_atom": 65, "cohesive_energy_eV_per_atom": 4.21, "band_gap_eV": 0.0, "states_at_fermi_level_per_eV_per_atom": 0.7, "unenhanced_sommerfeld_coefficient_mJ_per_K2_per_mol_of_atoms": 1.64, "density_g_per_cm3": 8.69, "volume_Å3_per_atom": 15.61, "magnetic_order": "none", "dimensions_of_bonding": 3, "is_polar": false, "nearest_neighbours_Å": {"Pd–Zn": 2.73, "Zr–Cu": 2.73, "Zr–Pd": 2.73}, "neighbours": {"Zr": "4 Pd at 2.73 Å, 4 Cu at 2.73 Å and 6 Zn at 3.15 Å", "Pd": "4 Zr at 2.73 Å, 4 Zn at 2.73 Å and 6 Cu at 3.15 Å", "Cu": "4 Zr at 2.73 Å, 4 Zn at 2.73 Å and 6 Pd at 3.15 Å", "Zn": "4 Pd at 2.73 Å, 4 Cu at 2.73 Å and 6 Zr at 3.15 Å"}, "lowest_mixture_of_other_formulas": [{"formula": "ZrPdCu4", "space_group": "F-43m", "share_of_atoms": 0.375, "formation_energy_eV_per_atom": -0.342, "structure_is_from": "OQMD"}, {"formula": "ZrPd2Zn", "space_group": "Pmmn", "share_of_atoms": 0.25, "formation_energy_eV_per_atom": -0.7, "structure_is_from": "OQMD"}, {"formula": "ZrZn2", "space_group": "Fd-3m", "share_of_atoms": 0.188, "formation_energy_eV_per_atom": -0.374, "structure_is_from": "the Materials Project"}, {"formula": "ZrPdZn", "space_group": "P-62m", "share_of_atoms": 0.188, "formation_energy_eV_per_atom": -0.6, "structure_is_from": "our own calculations"}], "energy_above_that_mixture_meV_per_atom": 65}, "structure": {"cell": {"a": 6.297}, "sites": [["Zr", "4a", 0, 0, 0], ["Pd", "4c", 0.25, 0.25, 0.25], ["Cu", "4d", 0.75, 0.75, 0.75], ["Zn", "4b", 0.5, 0.5, 0.5]], "relaxed_in": "r²SCAN", "before_relaxation": {"source": "a calculated one from the Open Quantum Materials Database", "space_group": "F-43m", "cell": {"a": 6.351}, "sites": [["Zr", "4a", 0, 0, 0], ["Pd", "4c", 0.25, 0.25, 0.25], ["Cu", "4d", 0.75, 0.75, 0.75], ["Zn", "4b", 0.5, 0.5, 0.5]]}}, "notes_on_the_results": {"notes": ["The formation energy is relative to ω-Zr (lower in r²SCAN than its usual form), fcc Pd (ferromagnetic in r²SCAN, unlike the real metal; the moments lower that metal by about 10 meV per Pd atom), fcc Cu and hcp Zn.", "No lower state came from starting with parallel or opposed spins."]}, "run_times": {"relaxation_and_ground_state": ["The learned potential PET-MAD, first guess at the structure, which DFT may not use (4 atoms): 10 s on 4 vCPUs (AMD EPYC).", "r²SCAN single point, 11 runs: from 4 s (4 atoms, 8×8×8 k-mesh, light settings) to 18 s (8 atoms, 256 k-points, spin-polarised, light settings) on 4 vCPUs (AMD EPYC), summing to 1.8 min.", "r²SCAN relaxation, 2 runs (4 atoms): 10 s (9×9×9 k-mesh, 5 steps) and 20 s (15×15×15 k-mesh, 4 steps) on 4 vCPUs (AMD EPYC).", "r²SCAN single point with band energies (4 atoms, 9×9×9 k-mesh, bands at 132 k-points): 10 s on 4 vCPUs (AMD EPYC).", "Together these used 11 vCPU-minutes."]}}